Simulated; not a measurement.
{"conductor": "NbSi2 (C40)", "space_group": "P6_222 (180)", "shape": "a free-standing (10-10) film with both faces ending in Si that, as cut, lies 0.66 Å above the next layer, of Si", "atoms_in_the_bare_cut's_repeat": "Nb8Si18", "nominal_thickness_nm_at_r²SCAN's_lattice": 1.2, "series": ["The (10-10) films of NbSi2 (C40) with both faces ending in Si that, as cut, lies 0.66 Å above the next layer, of Si", "Conductors' bare films of about 1.15 nm in thickness"], "about": "The ballistic conductance counts the channels that are open along the current, with the atoms at rest. It's the most that this perfect periodic structure could pass, with ideal contacts, and isn't a resistivity: a real line conducts far less once it's longer than a mean free path, and roughness can scatter its surface's states most.", "method": "Plane-wave PAW DFT in VASP, in r²SCAN, PBEsol, RPBE and PBEsol+SOC, at 450 eV, with the datasets Si and Nb_pv, about 15 Å of vacuum and no dipole correction. The structure is r²SCAN's, and in PBEsol and RPBE it's scaled evenly to that method's own bulk volume, without being relaxed again. PBEsol+SOC adds spin–orbit coupling to PBEsol's converged potential, without further self-consistency. The self-consistent run, which gives the work function, has a Gaussian smearing of 0.06 eV, and k-points that span 60 Å or more. In its fixed potential we took the bands and their slopes at 70 k-points in r²SCAN. Our own script then continued each level linearly across its cell of that mesh, found the chemical potential at 300 K, and averaged the number of open channels over the electrons' energies. The bulk's values are calculated likewise, along the same direction. The nominal thickness is that of a layer that holds the conductor's atoms at the bulk's mean volume for an atom. The excess energy is at 0 K, over as much of the bulk crystal as its atoms make, with the rest as diamond Si. That is a lower bound, as the conductor may form a richer compound before it can stand beside that element. 1 fΩ m² is 10⁻¹⁵ Ω m², and one quantum is 77.5 µS.", "structure_found_by": "It's a flat cut through the crystal. It keeps r²SCAN's bulk lattice along its plane, in the shortest repeat. PBEsol relaxed all its atoms, both as cut and from a shaken start with no symmetry. The shaken one ended no lower, to within 8 meV, so r²SCAN then relaxed the other. Longer repeats and other packings weren't searched, so it needn't be the lowest form, and a real film might reconstruct or break up. r²SCAN's relaxation has 0.1 eV of smearing, and k-points that span 40 Å or more. With those it also tried a start with parallel moments and one with mixed signs. No moment of 0.1 μB stayed that lowers the cell by 3 meV, so the final runs start with no spin.", "tests": "Our sums gave free electrons' exact conductance within 1% in one, two and three dimensions, but they can miscount at a node or a small gap, usually upwards, unless the mesh there is very fine. Several metals' bulk conductances are within about 1% of those that a second code, our DFT code, gave by another method, and CoSi's and CuAl2's within 3%. A finer mesh moved most tested bulks' by at most about 1%. In seven films, of Cu, Ru, Mo, NiAl, MoP, CoSi and NbAs, a cutoff of 600 eV, 5 Å more vacuum, denser k-points or a finer mesh for the bands moved r²SCAN's conductance by at most 1.1%, its excess energy by 0.4% and its work function by 0.03 eV (0.7%). ", "lab_check": "The conductance hasn't been checked against measurements. The work functions missed our check, on 24 clean faces of ten elements, in films of 1.5 nm or more, against Derry, Kern and Worth's recommended values (as arXiv:1902.07811 quotes them). On average r²SCAN's were 0.28 eV (5.9%) off, PBEsol's 0.20 eV (4.2%) and RPBE's 0.41 eV (8.7%), mostly too low, where our mark was 5%. Their changes between faces were 38 to 43% off, against a mark of 35%, though about 89% had the right sign.", "results": {"r²SCAN": {"ballistic_conductance_along": {"[1-210]": {"in_quanta_of_2e2_over_h_per_nm_of_width": 3.59, "per_area_of_the_cross_section_per_fOhm_m2": 0.231, "the_bulk's_per_fOhm_m2": 0.358, "over_the_bulk's": 0.647, "quanta_with_the_chemical_potential_shifted_by_eV": {"-0.2": 3.33, "-0.1": 3.67, "+0.1": 3.95, "+0.2": 3.94}, "conductivity_over_the_bulk's_if_all_states_had_one_lifetime": 0.317}, "[0001]": {"in_quanta_of_2e2_over_h_per_nm_of_width": 5.0, "per_area_of_the_cross_section_per_fOhm_m2": 0.322, "the_bulk's_per_fOhm_m2": 0.338, "over_the_bulk's": 0.954, "quanta_with_the_chemical_potential_shifted_by_eV": {"-0.2": 3.47, "-0.1": 4.17, "+0.1": 4.7, "+0.2": 3.54}, "conductivity_over_the_bulk's_if_all_states_had_one_lifetime": 0.385}}, "density_of_states_at_the_chemical_potential_per_eV_and_atom_of_the_conductor": 0.541, "the_bulk's_density_of_states": 0.327, "work_function_eV": 4.43, "excess_energy_eV_per_atom": 0.301, "excess_energy_per_nominal_surface_J_m2": 1.98}, "PBEsol": {"lengths_scaled_by": 0.9958, "ballistic_conductance_along": {"[1-210]": {"in_quanta_of_2e2_over_h_per_nm_of_width": 3.33, "per_area_of_the_cross_section_per_fOhm_m2": 0.215, "the_bulk's_per_fOhm_m2": 0.36, "over_the_bulk's": 0.598, "quanta_with_the_chemical_potential_shifted_by_eV": {"-0.2": 3.38, "-0.1": 3.7, "+0.1": 4.07, "+0.2": 3.89}, "conductivity_over_the_bulk's_if_all_states_had_one_lifetime": 0.275}, "[0001]": {"in_quanta_of_2e2_over_h_per_nm_of_width": 5.12, "per_area_of_the_cross_section_per_fOhm_m2": 0.331, "the_bulk's_per_fOhm_m2": 0.351, "over_the_bulk's": 0.943, "quanta_with_the_chemical_potential_shifted_by_eV": {"-0.2": 3.51, "-0.1": 4.25, "+0.1": 4.91, "+0.2": 3.53}, "conductivity_over_the_bulk's_if_all_states_had_one_lifetime": 0.395}}, "density_of_states_at_the_chemical_potential_per_eV_and_atom_of_the_conductor": 0.585, "the_bulk's_density_of_states": 0.353, "work_function_eV": 4.42, "excess_energy_eV_per_atom": 0.309, "excess_energy_per_nominal_surface_J_m2": 2.05}, "RPBE": {"lengths_scaled_by": 1.0076, "ballistic_conductance_along": {"[1-210]": {"in_quanta_of_2e2_over_h_per_nm_of_width": 3.53, "per_area_of_the_cross_section_per_fOhm_m2": 0.226, "the_bulk's_per_fOhm_m2": 0.354, "over_the_bulk's": 0.638, "quanta_with_the_chemical_potential_shifted_by_eV": {"-0.2": 3.77, "-0.1": 3.62, "+0.1": 4.08, "+0.2": 4.02}, "conductivity_over_the_bulk's_if_all_states_had_one_lifetime": 0.31}, "[0001]": {"in_quanta_of_2e2_over_h_per_nm_of_width": 5.26, "per_area_of_the_cross_section_per_fOhm_m2": 0.336, "the_bulk's_per_fOhm_m2": 0.34, "over_the_bulk's": 0.989, "quanta_with_the_chemical_potential_shifted_by_eV": {"-0.2": 3.4, "-0.1": 4.11, "+0.1": 4.86, "+0.2": 3.37}, "conductivity_over_the_bulk's_if_all_states_had_one_lifetime": 0.405}}, "density_of_states_at_the_chemical_potential_per_eV_and_atom_of_the_conductor": 0.619, "the_bulk's_density_of_states": 0.365, "work_function_eV": 4.32, "excess_energy_eV_per_atom": 0.267, "excess_energy_per_nominal_surface_J_m2": 1.73}, "PBEsol+SOC": {"lengths_scaled_by": 0.9958, "ballistic_conductance_along": {"[1-210]": {"in_quanta_of_2e2_over_h_per_nm_of_width": 3.28, "per_area_of_the_cross_section_per_fOhm_m2": 0.212, "the_bulk's_per_fOhm_m2": 0.36, "over_the_bulk's": 0.589, "quanta_with_the_chemical_potential_shifted_by_eV": {"-0.2": 3.35, "-0.1": 3.64, "+0.1": 4.03, "+0.2": 3.88}, "conductivity_over_the_bulk's_if_all_states_had_one_lifetime": 0.272}, "[0001]": {"in_quanta_of_2e2_over_h_per_nm_of_width": 4.99, "per_area_of_the_cross_section_per_fOhm_m2": 0.323, "the_bulk's_per_fOhm_m2": 0.351, "over_the_bulk's": 0.921, "quanta_with_the_chemical_potential_shifted_by_eV": {"-0.2": 3.49, "-0.1": 4.26, "+0.1": 4.83, "+0.2": 3.54}, "conductivity_over_the_bulk's_if_all_states_had_one_lifetime": 0.39}}, "density_of_states_at_the_chemical_potential_per_eV_and_atom_of_the_conductor": 0.581, "the_bulk's_density_of_states": 0.354}}, "agreement_on_the_conductance_per_area": {"[1-210]": {"range_across_methods_as_percent_of_their_mean": 9, "it_is": "below the bulk's in every method"}, "[0001]": {"range_across_methods_as_percent_of_their_mean": 4, "it_is": "within 3% of the bulk's in at least one method"}}, "inside_the_film": {"about": "In r²SCAN. The shares of the conductance along [1-210] weigh each state by its projections on the atoms' spheres, which favour d orbitals.", "layers": 17, "spacings_of_the_top_layers_in_the_bulk_and_here_A": [[0.658, 0.517], [0.764, 0.599], [0.764, 0.713]], "percent_of_the_conductance_by_layer_from_the_top": [["Si2", 6.5], ["Si", 1.0], ["Nb2", 20.8], ["Si", 1.5], ["Si2", 1.2], ["Nb", 9.9], ["Si2", 1.3], ["Si", 0.7], ["Nb2", 14.2], ["Si", 0.7], ["Si2", 1.3], ["Nb", 9.9], ["Si2", 1.2], ["Si", 1.5], ["Nb2", 20.8], ["Si", 1.0], ["Si2", 6.5]]}, "structure_in_r²SCAN": {"repeat_A": [[4.8062, 0.0, 0.0], [0.0, 6.5891, 0.0]], "currents'_directions": {"[1-210]": [1.0, 0.0, 0.0], "[0001]": [0.0, 1.0, 0.0]}, "atoms_A": [["Si", 6.124, 3.037, 7.817], ["Si", 3.489, 5.749, 7.817], ["Si", 4.806, 7.687, 8.334], ["Nb", 3.628, 3.32, 8.933], ["Nb", 1.178, 5.465, 8.933], ["Si", 2.403, 7.687, 9.646], ["Si", 3.541, 5.497, 10.378], ["Si", 1.265, 3.288, 10.378], ["Nb", 4.806, 7.687, 11.059], ["Si", 3.544, 3.282, 11.647], ["Si", 1.262, 5.504, 11.647], ["Si", 2.403, 7.687, 12.352], ["Nb", 1.202, 3.322, 13.1], ["Nb", 3.605, 5.464, 13.1], ["Si", 4.806, 7.687, 13.848], ["Si", 5.947, 5.504, 14.553], ["Si", 3.665, 3.282, 14.553], ["Nb", 2.403, 7.687, 15.141], ["Si", 5.944, 3.288, 15.822], ["Si", 3.669, 5.497, 15.822], ["Si", 4.806, 7.687, 16.554], ["Nb", 3.582, 3.32, 17.267], ["Nb", 1.225, 5.465, 17.267], ["Si", 2.403, 7.687, 17.866], ["Si", 3.721, 5.749, 18.383], ["Si", 1.086, 3.037, 18.383]]}, "run_times": ["r²SCAN relaxation of a bulk crystal, in VASP, 4 runs (2 to 9 atoms): 14 to 308 s each on 16 vCPUs (AMD EPYC, Intel Xeon).", "r²SCAN bands of a bulk crystal, in VASP (9 atoms): 323 s on 32 vCPUs (AMD EPYC).", "PBEsol relaxation of a bulk crystal, in VASP, 4 runs (2 to 9 atoms): 5 to 167 s each on 16 vCPUs (AMD EPYC, Intel Xeon).", "PBEsol bands of a bulk crystal, in VASP (9 atoms): 148 s on 32 vCPUs (AMD EPYC).", "RPBE relaxation of a bulk crystal, in VASP, 4 runs (2 to 9 atoms): 10 to 211 s each on 16 vCPUs (AMD EPYC, Intel Xeon).", "RPBE bands of a bulk crystal, in VASP (9 atoms): 191 s on 32 vCPUs (Intel Xeon).", "PBEsol bands with spin–orbit coupling of a bulk crystal, in VASP (9 atoms): 907 s on 32 vCPUs (AMD EPYC).", "PBEsol relaxation of a film, in VASP, 2 runs (26 atoms): 1,049 to 1,188 s each on 32 vCPUs (AMD EPYC).", "r²SCAN relaxation of a film, in VASP (26 atoms): 1,848 s on 32 vCPUs (AMD EPYC).", "r²SCAN single point of a film, in VASP, 2 runs (26 atoms): 2,332 to 4,515 s each on 32 vCPUs (AMD EPYC, Intel Xeon).", "r²SCAN bands of a film, in VASP (26 atoms): 2,300 s on 32 vCPUs (Intel Xeon).", "r²SCAN single point of a bulk crystal, in VASP, 2 runs (2 to 9 atoms): 27 to 406 s each on 16 vCPUs (AMD EPYC).", "PBEsol bands of a film, in VASP (26 atoms): 854 s on 32 vCPUs (AMD EPYC).", "PBEsol single point of a bulk crystal, in VASP, 2 runs (2 to 9 atoms): 9 to 169 s each on 16 vCPUs (AMD EPYC, Intel Xeon).", "RPBE bands of a film, in VASP (26 atoms): 1,121 s on 32 vCPUs (AMD EPYC).", "RPBE single point of a bulk crystal, in VASP, 2 runs (2 to 9 atoms): 9 to 231 s each on 16 vCPUs (AMD EPYC).", "PBEsol bands with spin–orbit coupling of a film, in VASP (26 atoms): 4,801 s on 32 vCPUs (AMD EPYC)."]}